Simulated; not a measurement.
{"formula": "FeSbS", "space_group": "P2_1/c", "property": "point defect", "of": {"defect": "P on S's site"}, "method": {"name": "r²SCAN supercell at one k-point, searched from several starting structures in PBEsol, corrected for its size, and set against HSE06's band edges", "program": "VASP 6.6.1, with our DFT code for the band edges and the permittivity, and pydefect 0.10.1 for the correction", "known_error": "Twenty-four acceptors' levels were 0.26 eV from measured ones on average, and mostly too deep; formation energies were 0.5 eV off for Schottky and Frenkel pairs, nearly all in halides, and a like calculation of neutral oxygen vacancies was 0.8 eV off."}, "notes": ["Charges from +1 to −1 were calculated, in a supercell of 72 atoms whose images lie 11.2 Å apart. There, at one mean-value k-point, away from Γ, VASP relaxed eight defect structures with PBEsol, and then, with r²SCAN, the best at each charge that the defect held. A relaxation stops, often at its first step in the second functional, once it is predicted to gain under 4 meV more in the first or 8 meV in the second, and that gain is counted. One that runs out of steps may have up to 50 meV left. The size correction (after Kumagai and Oba) uses a static permittivity of 33 to 35 by axis.", "Only the nearest neighbours are listed, so longer bonds may be left out. HSE06 may make the gap of a non-magnetic compound of Fe far too wide, as it does pyrite's by over 1 eV, so levels may lie nearer one edge or both than is given. The edges' error also passes into the formation energies of charged states, and of those with a shallow or localised carrier."], "caution": "Some of these results are doubtful; see the notes after them.", "values": {"host_band_gap_eV": 1.31, "stable_charges": [0, -1], "transition_levels": [{"charges": "0/-1", "above_valence_band_eV": 0.59, "below_conduction_band_eV": 0.72}], "formation_energy_with_fermi_level_at_valence_band_top_eV": {"0": 0.27, "-1": 0.85}, "formation_energy_with_fermi_level_in_mid_gap_eV": 0.2, "growth_for_these_energies": {"favours_the_defect": "most", "chemical_potentials_from_elements_at_0_K_eV": {"P": -0.47, "S": -0.67}, "in_equilibrium_with": ["the phases into which the crystal would decompose, in its place", "solid FeS from the Materials Project", "solid FeP from the Materials Project"]}, "unpaired_electrons": {"0": 1, "-1": 0}, "capture_of_a_carrier": {"charge_before": 0, "captures": "electron", "zero_phonon_line_eV": 0.72, "relaxation_energy_eV": 0.2, "mean_phonon_energy_meV": 38, "huang_rhys_factor": 5.3, "classical_barrier_to_nonradiative_capture_eV": 0.34, "emission_peak_if_radiative_eV": 0.52, "emission_width_at_300_K_eV": 0.26}}, "structure": {"cell": {"a": 6.018, "b": 5.908, "c": 5.996, "beta": 112.19}, "sites": [["Fe", "4e", 0.1986, 0.0169, 0.1972], ["Sb", "4e", 0.3527, 0.6319, 0.1305], ["S", "4e", 0.1415, 0.137, 0.8288]], "relaxed_in": "r²SCAN", "starting_structure": "a measured one from the Crystallography Open Database"}, "ground_state": {"method": "r²SCAN", "program": "our DFT code", "energy_above_hull_meV_per_atom": 114, "magnetic_order": "none"}, "notes_on_the_results": {"notes": ["Aligned by the mean electrostatic potential, HSE06's valence-band top lies 0.38 eV below r²SCAN's, and its conduction-band bottom 0.11 eV above r²SCAN's, whose gap is 0.83 eV with the supercell's settings. These values leave out spin–orbit coupling, which hardly changes the ground state's gap. Unless it is said below, a deep level stays put while those edges move, so its depth changes by that edge's shift.", "At a charge of −1, it has 3 Fe at 2.23 to 2.26 Å and 1 Sb at 2.56 Å, where S had 3 Fe at 2.19 to 2.26 Å and 1 Sb at 2.59 Å. At a charge of 0, with one unpaired electron and 45% of the atoms' spin on one Fe, it has 3 Fe at 2.22 to 2.30 Å and 1 Sb at 2.55 Å, where S had 3 Fe at 2.19 to 2.26 Å and 1 Sb at 2.59 Å.", "These energies put the crystal 114 meV per atom above its competing phases of other formulas, so it is taken as level with them, which narrows the chemical potentials' range or fixes them.", "At a charge of 0 the defect can capture an electron from the conduction-band bottom, which frees 0.72 eV. The atoms then move, by 1.3 amu^½ Å in mass-weighted distance, and give 0.20 eV to phonons, so the emission peaks at 0.52 eV. Of that relaxation, 0.02 eV is the correction for the cell's size, mostly for the ions' polarisation beyond it. The motion and its forces are only those within the cell. By the forces that set off that motion, the phonons' mean energy is 38 meV, and so the Huang–Rhys factor is 5.3. That makes the band 0.20 eV wide at half its height in the cold, and 0.26 eV at 300 K. The two states' parabolas cross 0.34 eV up, which is the classical barrier to capture without light. Any error in HSE06's gap passes into these energies. Stiff modes rule the phonons' mean energy, so the Huang–Rhys factor is a lower bound. In our tests in GaN, this method's emission peaks were 0.15 to 0.9 eV too low.", "With the Fermi level less than 0.46 eV below the conduction-band bottom its energy is below zero, so it would form until it had pushed the Fermi level back. No growth is in equilibrium with so unstable a crystal. Its own atoms' chemical potentials are on average 0.11 eV higher than those that are used, and one element's may be many times that, which would shift the formation energies, but not the levels.", "The remaining notes are on the crystal's structure and ground state.", "Without spin–orbit coupling, a narrow gap in r²SCAN of a compound of Sb, Te, Hg or Tl can be too wide as well as too narrow."]}, "run_times": {"this_property": ["Our DFT code, r²SCAN single point (12 atoms, 48 k-points): 9 s on 4 vCPUs (AMD EPYC).", "Our DFT code, HSE06 single point with band energies (12 atoms, 80 k-points, bands at 4 k-points): 2.6 min on 16 vCPUs (AMD EPYC).", "Our DFT code, HSE06 single point (12 atoms, 80 k-points): 82 s on 16 vCPUs (AMD EPYC).", "Our DFT code, r²SCAN single point with band energies (12 atoms, 96 k-points, bands at 4 k-points): 12 s on 4 vCPUs (AMD EPYC).", "Our DFT code, r²SCAN DFPT Γ-point phonons, permittivity and Born charges with their ground state (12 atoms, 120 k-points, further k-points of its own for the field's response): 58 s on 16 vCPUs (AMD EPYC).", "pydefect, finite-size charge corrections, 9 runs: 2 to 4 s each on 4 vCPUs (AMD EPYC), summing to 25 s.", "Its runs, timed or not, include those on the perfect crystal, and any on an element, but not those behind its hull of competing phases."]}}